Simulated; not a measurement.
{"fragment": "O", "formula": "O", "covered_by": "CO*, 14 in the cell, or 12.5 a nm²", "face": "Mo(110)", "about": "Part of a network of reactions for the thermal atomic layer deposition of Mo on itself. The slab was cut from the crystal at rev-vdW-DF2's lattice (a = 3.149 Å), and is 6.7 Å thick, with its lowest 50% of atoms held. In rev-vdW-DF2's tests of this slab with Cl, CO and an adatom, a finer k-mesh than the energies' moved an energy of adsorption by up to 0.03 eV (1.5%), a wider cell (where the site was the same) by 0.02 eV (0.8%), and more held layers by 0.02 eV (0.9%), where the percentages are of those energies' mean size. ", "method": "Plane-wave PAW DFT in our DFT code. rev-vdW-DF2 made the structures and vibrations, from starts that learned potentials proposed, and r²SCAN+rVV10, optB88-vdW and RPBE are single points on those structures. optB88-vdW is close kin to rev-vdW-DF2, so their agreement shows little. RPBE has no dispersion, so it binds large fragments too weakly, to the slab and to each other. A star marks what is adsorbed. Energies are electronic, with no zero-point energy unless they say so. PET-MAD ran with D3 dispersion. The slab is Mo64, with its lowest 32 atoms held, in a cell of 1.12 nm² by 22.5 Å, with a dipole correction. Its k-mesh is 2×2 shifted for structures and 3×3 for energies, which are extrapolated from a Gaussian smearing of 0.2 eV. Each energy had a search for lower electronic states. rev-vdW-DF2's also tested for a magnet, and the other methods have spin only where it found one. In a bond or a structure the slab's atoms are marked (s) and the layer's (l), and z is from the slab's highest atom under the layer alone. Atoms count as bonded within 1.22 times the sum of their covalent radii plus 0.1 Å, and hollows of different stacking aren't told apart. Wavenumbers are with the slab held still, so by the reduced mass the stretch of a bond to one of its atoms is too low, by up to about half where that atom is much the lighter. The layer is held still too, so the stretch of a heavy atom's bond to one of its light atoms can be several times too low. The layer's copies are spectators, and whatever the equation names is added to them. Every structure has that same count, which stay whole on the slab but are arranged anew, and its energy is taken against the layer alone, as its own search arranged it, which needn't be the lowest way. What is added can squeeze the spectators into the rest of a small cell, which can cost more than on a wide face at this coverage. Only a metal atom that is added, bare or in a complex, may bond to spectators, and not if one of its ligands is their like. Any other bond to one counts as another species, and so as another step. Whether such a layer would form, or last at a process's temperature, isn't tested here.", "the_layer_alone_in_rev-vdW-DF2": {"copies_by_their_bonds": {"C to 1 Mo": 6, "C to 2 Mo": 4, "C to 3 Mo": 4}}, "known_errors": ["Against 9 binding energies of H, O and small molecules on Ru, Rh and Ir, derived from measurements, the mean absolute error was 0.33 eV (29% of the mean size) in rev-vdW-DF2, 0.49 (43%) in r²SCAN+rVV10, 0.33 (29%) in optB88-vdW and 0.29 (25%) in RPBE. In rev-vdW-DF2, all of them were too strong. RPBE's error is mostly that of NH₃ and two alkanes, which it binds too weakly or not at all. In rev-vdW-DF2, 7 differences between them of over 0.2 eV (0.61 on average) were 25% off, and 100% had the right sign. So rev-vdW-DF2 missed our pass mark (0.2 eV and 25%, with differences under 50% off and 85% right in sign). Trends between faces are barely tested. No measured case had a halogen, a precursor or a large ligand, or was on Mo or a compound.", "That check is of clean faces. Among spectators only two values were checked, water's binding among O on Ru and CO's barrier to burning among O on Rh (with 0.44 of a layer, against the measured 0.5), and the mean absolute error was 0.18 eV (20% of the mean size) in rev-vdW-DF2, 0.33 (37%) in r²SCAN+rVV10, 0.18 (21%) in optB88-vdW and 0.27 (30%) in RPBE. These are too few for a pass.", "A lower arrangement may exist. A fragment that is no step's reactant has seldom had such a start.", "Of 161 random states and tops on covered faces, a search twice as long from another seed found one lower by over 0.1 eV for 29 (18%), by 1.12 eV at most, and only a higher one for 25. It found one for 1 of the 2 that had none.", "In 14 random cases with no spin in the narrower cells, VASP's r²SCAN+rVV10 gave the saddles' heights over their two ends within 0.008 eV of this program's on average (1.0% of their mean size), and 0.04 eV at worst."], "search": "The learned potential PET-MAD relaxed 56 starts, and then 32 changes to the lowest. Another learned potential relaxed the lowest again. DFT relaxed 5 of the proposed structures.", "reaction": "H2O(g) → O* + H2(g)", "its_energy_eV": {"covered": {"rev-vdW-DF2": -0.95, "r²SCAN+rVV10": -1.28, "optB88-vdW": -0.86, "RPBE": -0.04, "range": "1.24 eV, 158% of their mean size (0.42 eV without RPBE)", "signs": "agree"}, "clean": {"rev-vdW-DF2": -1.82, "r²SCAN+rVV10": -1.92, "optB88-vdW": -1.91, "RPBE": -1.41}}, "rise_from_the_clean_face_eV": {"rev-vdW-DF2": 0.88, "r²SCAN+rVV10": 0.63, "optB88-vdW": 1.05, "RPBE": 1.36, "range": "0.73 eV, 74% of their mean size (0.42 eV without RPBE)", "signs": "agree"}, "in_rev-vdW-DF2": {"bonded": "O to 3 Mo", "bonded_on_the_clean_face": "O to 3 Mo", "bonds_to_the_slab_Å": {"O1–Mo(s)": [1.97, 2.03, 2.1]}, "bader_charge_e": -1.0, "work_function_eV": {"the_layer_alone": 6.69, "with_it": 7.01}, "wavenumbers_cm-1": "383 409 544", "to_the_nearest_spectators_Å": ["O1–C(l) 2.54", "O1–C(l) 2.99", "O1–C(l) 3.01"], "structure_Å": "O1 0.00 0.00 1.08; Mo(s) -1.50 -0.69 -0.11; Mo(s) 0.27 1.79 0.01; Mo(s) 1.26 -0.80 -0.20; C(l) -0.47 2.39 1.80; C(l) -1.47 -2.55 1.58; C(l) 1.26 -2.68 1.63"}, "run_times": ["a search for a fragment's layers with the learned potential PET-MAD (104 atoms): 2,762 s on 16 vCPUs (AMD EPYC).", "anneals by molecular dynamics, and relaxations with a learned potential, and not DFT (92 atoms): 118 s on one shared H100.", "relaxations with a learned potential, and not DFT, 2 runs (92 to 93 atoms): 1 to 2 s each on one shared H100.", "rev-vdW-DF2 relaxation of a slab in our DFT code, 9 runs (92 to 93 atoms): 68 to 156 s each on 16 vCPUs (AMD EPYC).", "rev-vdW-DF2 single point on a slab in our DFT code, with a search for lower electronic states, 3 runs (92 to 93 atoms): 21 to 420 s each on 16 vCPUs (AMD EPYC).", "a search for a fragment's poses with the learned potential PET-MAD (65 atoms): 39 s on 16 vCPUs (AMD EPYC).", "a search for a fragment's poses among spectators with the learned potential PET-MAD (93 atoms): 395 s on 16 vCPUs (AMD EPYC).", "r²SCAN+rVV10 single point on a slab in our DFT code, with a search for lower electronic states, 2 runs (92 to 93 atoms): 139 to 217 s each on 16 vCPUs (AMD EPYC).", "optB88-vdW single point on a slab in our DFT code, with a search for lower electronic states, 2 runs (92 to 93 atoms): 37 to 76 s each on 16 vCPUs (AMD EPYC).", "RPBE single point on a slab in our DFT code, with a search for lower electronic states, 2 runs (92 to 93 atoms): 37 to 69 s each on 16 vCPUs (AMD EPYC).", "rev-vdW-DF2 force constants of an adsorbate by finite differences in our DFT code (93 atoms): 146 s on 16 vCPUs (AMD EPYC)."]}